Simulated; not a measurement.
{"formula": "C17H11CoN3O4", "space_group": "Pc", "property": "surface energy and band edges", "of": {"face": "(1 1 -1)", "terminations": ["2 O (out of O2H), with half a plane of C at 0.59 Å, H (out of CH2) at 0.89 Å, half a plane of C2H2 at 1.41 Å, CH2 (out of CH3) at 1.66 Å, CH at 1.84 Å, C at 2.00 Å, C5OH (out of C5O2H2) at 2.46 Å and C2ONH at 2.80 Å beneath it as cut", "OH (out of C5O2H2), with H (out of CH3) at 0.55 Å, half a plane of C2H2 at 0.82 Å, C at 1.10 Å, H at 1.19 Å, CH (out of CH2) at 1.28 Å, C at 1.49 Å, half a plane of C at 1.70 Å, C2OH at 1.98 Å, C at 2.11 Å, H (out of O2H) at 2.20 Å and C4OH at 2.51 Å beneath it as cut"]}, "method": {"name": "r²SCAN+rVV10 on a slab", "program": "dft"}, "notes": ["The cut isn't flat, but goes round some atoms.", "The cut breaks 2.4 Co–O (1.99 to 2.18 Å) bonds per nm², for the two new faces together.", "The slab's two sides differ, so its energy and stress are their means, and any pair of numbers is in the order of the terminations.", "The slab is bare and stoichiometric. A learned potential (PET-OMat) chose its cut.", "The remaining notes are on the crystal's structure and ground state.", "Without a U, the gap in r²SCAN+rVV10 of a compound with moments on an open d shell can be several times too narrow.", "r²SCAN+rVV10 can choose the wrong magnetic order, or give one to a crystal that really has none."], "caution": "Some of these results are doubtful; see the notes after them.", "structure": {"cell": {"a": 7.526, "b": 9.268, "c": 12.096, "beta": 122.24}, "sites": [["Co", "2a", 0.0005, 0.2481, 0.0012], ["C", "2a", 0.0241, 0.298, 0.4646], ["C", "2a", 0.1416, 0.0843, 0.2544], ["C", "2a", 0.1525, 0.2457, 0.5907], ["C", "2a", 0.1774, 0.4849, 0.6693], ["C", "2a", 0.1762, 0.0945, 0.9166], ["C", "2a", 0.2308, 0.3405, 0.6955], ["C", "2a", 0.2717, 0.006, 0.8585], ["C", "2a", 0.4134, 0.1521, 0.2307], ["C", "2a", 0.4827, 0.0184, 0.8978], ["C", "2a", 0.5532, 0.0632, 0.3322], ["C", "2a", 0.6069, 0.3438, 0.5846], ["C", "2a", 0.625, 0.4927, 0.5825], ["C", "2a", 0.637, 0.1073, 0.0136], ["C", "2a", 0.7109, 0.2733, 0.7045], ["C", "2a", 0.746, 0.4336, 0.1997], ["C", "2a", 0.8453, 0.4885, 0.816], ["C", "2a", 0.9781, 0.4449, 0.4458], ["O", "2a", 0.0284, 0.042, 0.9245], ["O", "2a", 0.2393, 0.2222, 0.9528], ["O", "2a", 0.6602, 0.0773, 0.1203], ["O", "2a", 0.735, 0.2044, 0.9924], ["N", "2a", 0.0555, 0.4634, 0.048], ["N", "2a", 0.2089, 0.1608, 0.1894], ["N", "2a", 0.8269, 0.344, 0.8171], ["H", "2a", -0.024, 0.0917, 0.2197], ["H", "2a", 0.1898, 0.1317, 0.6052], ["H", "2a", 0.2329, 0.4361, 0.2472], ["H", "2a", 0.3293, 0.3038, 0.7955], ["H", "2a", 0.4632, 0.2146, 0.1766], ["H", "2a", 0.5145, 0.2816, 0.4957], ["H", "2a", 0.5482, 0.4469, -0.0082], ["H", "2a", 0.7145, 0.0556, 0.3581], ["H", "2a", 0.7023, 0.1569, 0.7106], ["H", "2a", 0.7623, 0.3176, 0.1985], ["H", "2a", 0.9624, 0.2242, 0.3829]], "relaxed_in": "r²SCAN+rVV10", "starting_structure": "a measured one from the Crystallography Open Database", "slab": {"atoms": 216, "thickness_A": 17.5, "surface_cell": {"a": 10.29, "b": 11.94, "gamma": 86.2}}}, "values": {"mean_surface_energy_J_per_m2": null, "ionisation_energy_eV": null, "electron_affinity_eV": null}, "ground_state": {"method": "r²SCAN+rVV10", "program": "dft", "energy_above_hull_meV_per_atom": 212, "magnetic_order": "ferromagnetic", "kind_of_order_is_decided_in_this_method": false}, "notes_on_the_results": {"notes": ["As cut, the slab has an electric field inside, from a polar cut or from charge that passes between its sides, and it wasn't relaxed. Another termination of this face needn't have one. Such a field tilts a slab's levels, and makes its energy depend on its thickness. So its figures are unreliable, and none is given as a value.", "The remaining notes are on the crystal's structure and ground state.", "The magnetic order is undecided, since the lowest states are too close to rank with confidence. The spins lie 7.5 Å or more apart and hardly couple, so they would be paramagnetic at all but the lowest temperatures."], "on_the_method": {"known_error": "None applies, since it gives no value."}}, "run_times": {"this_property": ["The learned potential PET-OMat, first guess at the structure, which DFT may not use (72 atoms): 39 s on 4 vCPUs (AMD EPYC).", "The learned potential PET-OMat, screening and relaxations of candidate slabs, 9 runs: from 8 s (at most 96 atoms) to 7.7 min (at most 200 atoms, 6 faces) on 16 vCPUs, summing to 34 min.", "r²SCAN+rVV10 single point, 15 runs (spin-polarised): from 38 s (72 atoms, 3×3×3 k-mesh) to 13 min (216 atoms, 30 k-points, cell with vacuum) on 16 vCPUs, summing to 65 min.", "r²SCAN+rVV10 single point, 3 runs (216 atoms, spin-polarised, cell with vacuum): from 12 min to 15 min (both of those: 30 k-points) on 32 vCPUs, summing to 40 min.", "r²SCAN+rVV10 single point with band energies (72 atoms, 12 k-points, bands at 1 k-point, spin-polarised): 24 s on 16 vCPUs (AMD EPYC).", "HSE06 single point with band energies (72 atoms, 12 k-points, bands at 2 k-points, spin-polarised): 90 s on 32 vCPUs (AMD EPYC).", "Together these used 49 vCPU-hours.", "These runs were for 6 cuts of its faces together."]}}